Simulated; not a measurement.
{"formula": "Sr3Fe2N4", "space_group": "Pnna", "property": "Bader charges", "method": {"name": "r²SCAN, with Bader's analysis of the density", "program": "our DFT code", "known_error": "In our tests on over 100 crystals, our DFT code's and VASP's mean charges of an element differed by 0.01 e in the median, and by about 0.3 e at most, in perchlorates, where our DFT code's match a calculation with all the electrons."}, "notes": ["A Bader charge is not an oxidation state: in a salt it's usually smaller, and in an alloy it also counts how the atoms share the space.", "Our own script averages the atoms' charges, and gives any maximum of the density on a bond between two like atoms of a non-metal or metalloid to those atoms.", "The remaining notes are on the crystal's structure and ground state.", "r²SCAN can choose the wrong magnetic order, or give one to a crystal that really has none."], "caution": "The crystal's structure or ground state is in some doubt; see the notes after the results.", "values": {"mean_charges_e": {"Sr": 1.43, "Fe": 1.2, "N": -1.68}, "mean_basin_volumes_Å3": {"Sr": 17.6, "Fe": 10.5, "N": 16.6}}, "structure": {"cell": {"a": 5.958, "b": 9.823, "c": 9.573}, "sites": [["Sr", "4c", 0.25, 0, 0.0985], ["Sr", "8e", 0.1145, 0.1553, 0.4182], ["Fe", "4c", 0.25, 0, 0.7692], ["Fe", "4d", 0.6608, 0.25, 0.25], ["N", "8e", 0.0081, 0.0924, 0.6683], ["N", "8e", 0.1354, 0.647, 0.6222]], "relaxed_in": "r²SCAN", "starting_structure": "a calculated one from the Materials Project"}, "ground_state": {"method": "r²SCAN", "program": "our DFT code", "energy_above_hull_meV_per_atom": 5, "magnetic_order": "antiferromagnetic"}, "notes_on_the_results": {"notes": ["The remaining notes are on the crystal's structure and ground state.", "Without a U, the gap in r²SCAN of a compound with moments on an open d shell can be several times too narrow."]}, "run_times": {"this_property": ["Our DFT code, r²SCAN single point with Bader charges (72 atoms, 32 k-points, spin-polarised): 2.5 min on 16 vCPUs (AMD EPYC)."]}}